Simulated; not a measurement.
{"formula": "YCu3Pt4O12", "space_group": "Im-3", "property": "magnetic ground state among collinear orders", "method": {"name": "r²SCAN", "program": "dft", "known_error": "On oxides and halides that come out as metals without a U in our tests, it told rightly whether a magnet has a net moment or is an antiferromagnet in 25 of 44, and gave moments to 32 of 38 that have no magnetic order. Its competing phases and elements may have used any of our builds. Put on one zero, their energies agreed within 0.13 meV per atom in nine of ten, but about one magnetic run in fifty ended in another state."}, "notes": ["The moments are spins alone, and a site's is that within a sphere whose radius is about 0.4 of its atom's shortest bond.", "The values with spin–orbit coupling rest on a further run, with no atom moved and the spins started along c. All the others leave it out.", "r²SCAN binds monovalent Cu in oxides too weakly against divalent Cu and the metal, by about 0.1 eV for each Cu atom in our test against measurement. So it makes Cu₂O unstable against CuO and Cu, though the real one is stable.", "Without a U, r²SCAN can turn an insulating oxide or halide with moments into a metal.", "r²SCAN can give a metal moments that are too large, or that the real one lacks, and can choose the wrong order."], "caution": "Some of these results are doubtful; see the notes after them.", "structure": {"cell": {"a": 7.542}, "sites": [["Y", "2a", 0, 0, 0], ["Cu", "6b", 0, 0.5, 0.5], ["Pt", "8c", 0.25, 0.25, 0.25], ["O", "24g", 0, 0.1646, 0.2996]], "relaxed_in": "r²SCAN", "starting_structure": "a calculated one from the Open Quantum Materials Database"}, "values": {"magnetic_order": "ferromagnetic", "kind_of_order_is_decided_in_this_method": false, "net_moment_μB_per_formula_unit": 2.14, "magnetisation_T": 0.12, "site_moments_μB": {"Cu": 0.54, "Pt": -0.04, "O": 0.06}, "spin_polarisation_at_fermi_level_percent": -65, "with_spin_orbit": {"sizes_of_spin_moments_μB": {"Cu": 0.54}, "net_spin_moment_μB_per_formula_unit": 2.14}, "without_it_on_the_same_k_points": {"sizes_of_spin_moments_μB": {"Cu": 0.54}, "net_spin_moment_μB_per_formula_unit": 2.12}, "list_of_orders": [{"order": "parallel spins", "energy_meV_per_magnetic_atom": 0}, {"order": "spins opposed in 2/3 of the Cu–Cu pairs at 3.77 Å", "energy_meV_per_magnetic_atom": 1.0}, {"order": "spins opposed in 1/3 of the Cu–Cu pairs at 3.77 Å", "energy_meV_per_magnetic_atom": 9.4}, {"order": "spins opposed in all of the Cu–Cu pairs at 3.77 Å", "energy_meV_per_magnetic_atom": 9.5}]}, "ground_state": {"method": "r²SCAN", "program": "dft", "energy_above_hull_meV_per_atom": 101}, "notes_on_the_results": {"notes": ["By their coarse meshes of k-points, the list's energies can be several meV off.", "The polarisation is averaged over about 0.1 eV, and is negative since it favours the minority spin.", "The magnetic order is undecided, since the lowest states are too close to rank with confidence. One of them has a net moment of 0.7 μB per formula unit, and the values are for another.", "This is the lowest state found from seven collinear starts. The list's distances and energies, per Cu, are from rougher runs with fewer k-points, on the structure relaxed from parallel spins. With the full k-points, and relaxed only where that promised a gain, the best other state lies 0.9 meV per Cu higher. The list leaves out the state without moments, which lies at +184.", "The ground state's Fermi level lies about 0.2 eV above a gap of about 0.7 eV, with 1 electron between them for every 20 atoms. It isn't a half-metal: the majority spin has a gap of 0.78 eV, but the Fermi level lies 0.08 eV above it."]}}